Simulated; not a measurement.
{"formula": "Zr2NbIr", "space_group": "P4/mmm", "property": "electric field gradients and quadrupole couplings", "method": {"name": "r²SCAN", "program": "dft", "known_error": "These runs use's own PAW data, which differ from the ground state's."}, "notes": ["The gradients are for atoms at rest. Vzz is the tensor's principal value of largest size. A coupling is the size of eQVzz/h, for the isotope's tabulated quadrupole moment Q (Stone, IAEA, INDC(NDS)-0833, 2021).", "Spin–orbit coupling is left out, which can move the gradients at and beside Ir. In our tests it moved some heavy elements' by next to nothing, and Bi's in Bi₂Se₃ by over half."], "caution": "Some of these results are doubtful; see the notes after them.", "structure": {"cell": {"a": 4.731, "c": 3.323}, "sites": [["Zr", "2e", 0, 0.5, 0.5], ["Nb", "1a", 0, 0, 0], ["Ir", "1c", 0.5, 0.5, 0]], "relaxed_in": "r²SCAN", "starting_structure": "a calculated one from the Alexandria database"}, "values": {"sites": {"Zr": {"Vzz_1e21_V_per_m2": 5.52, "asymmetry": 0.35, "isotope": "91Zr", "quadrupole_coupling_size_MHz": 23.5, "highest_NQR_line_MHz": 6.88}, "Nb": {"Vzz_1e21_V_per_m2": -3.95, "asymmetry": 0.0, "isotope": "93Nb", "quadrupole_coupling_size_MHz": 30.5, "highest_NQR_line_MHz": 5.09}, "Ir": {"Vzz_1e21_V_per_m2": 27.5, "asymmetry": 0.0, "Vzz_axis": "along c", "isotope": "191Ir", "quadrupole_coupling_size_MHz": 543, "highest_NQR_line_MHz": 271}}}, "ground_state": {"method": "r²SCAN", "program": "dft", "energy_above_hull_meV_per_atom": 125, "magnetic_order": "none"}, "notes_on_the_results": {"notes": ["By Löwdin's projections in the DFT code, Ir's d orbitals hold 7.96 electrons, and dxy + dx²−y² − (dxz + dyz)/2 − dz² is +0.01, with z along the axis of Vzz. These counts move charge from anions to cations, so they compare only between sites with like neighbours, and to about 0.03 electron. A positive imbalance makes Vzz more positive, but uneven p orbitals, which aren't counted, often outweigh it.", "The gradient at Ir is less sure than the known error says.", "At Zr and Nb, a coarser mesh of k-points may change the gradient by up to a quarter, or by 0.04 × 10²¹ V/m² where it is small."]}, "run_times": {"this_property": ["r²SCAN single point with electric field gradients (4 atoms, 13,294 k-points): 54 s on 4 vCPUs (Intel Xeon).", "r²SCAN single point with electric field gradients on a coarser k-mesh as a check (4 atoms, 4,896 k-points): 1.8 min on 4 vCPUs (Intel Xeon).", "r²SCAN single point (4 atoms, 2,744 k-points): 18 s on 4 vCPUs (AMD EPYC).", "Together these used 12 vCPU-minutes."]}}